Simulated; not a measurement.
{"formula": "Mg3Ga2", "space_group": "P4/mbm", "property": "plasma frequency and Fermi velocity", "method": {"name": "r²SCAN", "program": "The DFT code and BoltzTraP2 26.3.1", "known_error": "In our tests on 28 metals, its plasma frequencies missed the measured ones by 13% in the median and were mostly too high, most of all in the magnets Fe and FeSn, at 1.7 and 2.6 times the measured."}, "notes": ["BoltzTraP2 interpolated the bands from 1755 irreducible k-points. The sums over the Fermi surface are at 300 K, without spin–orbit coupling. The plasma frequency is Drude's, unscreened. All electrons are taken to have one mean free path λ, which isn't calculated. Correlations that make electrons heavier are left out."], "values": {"plasma_frequency_eV": 6.92, "rms_fermi_velocity_1e5_m_per_s": 9.92, "resistivity_times_mean_free_path_1e-16_ohm_m2": 10.9, "lowest_plasma_frequency_eV": 5.51, "highest_plasma_frequency_eV": 9.1, "resistivity_times_mean_free_path_along_best_axis_1e-16_ohm_m2": 6.96, "resistivity_times_mean_free_path_along_worst_axis_1e-16_ohm_m2": 15.2}, "structure": {"cell": {"a": 7.327, "c": 3.696}, "sites": [["Mg", "2a", 0, 0, 0], ["Mg", "4h", 0.1741, 0.6741, 0.5], ["Ga", "4g", 0.3749, 0.8749, 0]], "relaxed_in": "r²SCAN", "starting_structure": "a calculated one from the Alexandria database"}, "ground_state": {"method": "r²SCAN", "program": "dft", "energy_above_hull_meV_per_atom": 37, "magnetic_order": "none"}, "notes_on_the_results": {"notes": ["The plasma frequency is 5.51 eV in the ab plane and 9.10 along c, with a root mean square of 6.92. On their own k-mesh, these sums have 0.37 states per eV and atom at the Fermi level.", "The resistivity times λ is 15.2 × 10⁻¹⁶ Ω m² in the ab plane and 6.96 along c, with a harmonic mean of 10.9."]}, "run_times": {"this_property": ["r²SCAN single point with band energies (10 atoms, 216 k-points, bands at 54 k-points): 15 s on 4 vCPUs (AMD EPYC).", "r²SCAN single point with band energies, 8 runs (10 atoms, 216 k-points): from 8 s (bands at 270 k-points) to 27 s (bands at 1,755 k-points) on 16 vCPUs (AMD EPYC), summing to 1.8 min.", "BoltzTraP2, band interpolation and Boltzmann transport, 5 runs (10 atoms): from 12 s (6 bands, 54 irreducible k-points) to 34 s (8 bands, 1,755 irreducible k-points) on 4 vCPUs (Intel Xeon), summing to 90 s.", "Together these used 36 vCPU-minutes."]}}